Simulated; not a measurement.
{"formula": "C2H4O", "space_group": "P2_1/c", "property": "relaxed structure and formation energy", "method": {"name": "r²SCAN+rVV10", "program": "dft", "known_error": "On molecular and organic crystals with hydrogen in our tests, none with a Hubbard U, it put 14 formation energies 0.1 eV per atom below their measured enthalpies, and made volumes 5% too small, on average. Its competing phases and elements may have used any of our builds. Put on one zero, their energies agreed within 0.13 meV per atom in nine of ten, but about one magnetic run in fifty ended in another state."}, "notes": ["A learned potential took the relaxation's first steps, and DFT finished it. No distortion of lower symmetry was looked for, except any that an order of spins or orbitals brings, so the crystal may be unstable against one.", "The hull is built from a list of measured and predicted phases of these elements, in the same method. Most of those were relaxed by a learned potential and then loosely by DFT, which in a few left the potential's cell as it was.", "The formation energy leaves out zero-point energy, which matters with so much hydrogen.", "The cohesive energy is relative to free atoms, and not to free molecules.", "An organic compound can lie far above the hull and still keep, since its bonds change only over high barriers.", "A label such as C1 counts that element's sites, in the structure's order.", "The formation energy is relative to graphite, H₂ molecules and O₂ molecules.", "In a crystal of molecules, the gap in r²SCAN+rVV10 was typically 35 to 45% narrower than by G₀W₀ in our tests."], "values": {"formation_energy_eV_per_atom": -0.186, "energy_above_hull_meV_per_atom": 363, "cohesive_energy_eV_per_atom": 4.13, "band_gap_eV": 6.03, "gap_is_direct": false, "least_direct_gap_eV": 6.15, "density_g_per_cm3": 1.27, "volume_Å3_per_atom": 8.2, "magnetic_order": "none", "dimensions_of_bonding": 0, "is_polar": false, "nearest_neighbours_Å": {"C–H": 1.09, "C–O": 1.44}, "neighbours": {"C1 and C2": "2 H at 1.09 Å (116 to 117° apart), 1 O at 1.44 Å and 1 C at 1.46 Å (O–C–C 59°)", "H1, H2, H3 and H4": "1 C at 1.09 Å", "O": "2 C at 1.44 Å (61° apart)"}, "lowest_mixture_of_other_formulas": [{"formula": "H2O", "space_group": "R-3", "share_of_atoms": 0.429, "formation_energy_eV_per_atom": -1.067, "structure_is_from": "the Materials Project"}, {"formula": "CH4", "space_group": "I-43m", "share_of_atoms": 0.357, "formation_energy_eV_per_atom": -0.258, "structure_is_from": "the Materials Project"}, {"formula": "C", "share_of_atoms": 0.214}], "energy_above_that_mixture_meV_per_atom": 363}, "measured": ["Measured at 100 K: a = 4.633 Å, b = 8.400 Å, c = 7.332 Å and β = 118.06° (Grabowsky et al., Acta Crystallographica B, 2008; COD 2104132). The relaxed volume is 8.8% smaller. In the measured cell, the relaxed fractional coordinates put every atom within 0.08 Å of its measured place.", "Measured: volume 8.99 Å³/atom (100 K, diffraction)."], "structure": {"cell": {"a": 4.477, "b": 8.285, "c": 6.969, "beta": 117.37}, "sites": [["C", "4e", 0.1487, 0.0577, 0.3027], ["C", "4e", 0.3551, 0.1334, 0.2157], ["H", "4e", 0.0834, 0.5691, 0.7698], ["H", "4e", 0.1514, 0.1075, 0.4476], ["H", "4e", 0.4356, 0.0614, 0.1177], ["H", "4e", 0.4883, 0.7364, 0.2017], ["O", "4e", -0.0012, 0.1621, 0.1175]], "relaxed_in": "r²SCAN+rVV10", "before_relaxation": {"source": "a measured one from the Crystallography Open Database", "space_group": "P2_1/c", "cell": {"a": 4.633, "b": 8.4, "c": 7.332, "beta": 118.06}, "sites": [["C", "4e", 0.1476, 0.0613, 0.2959], ["C", "4e", 0.3524, 0.1353, 0.2181], ["H", "4e", 0.0814, 0.5647, 0.7602], ["H", "4e", 0.1525, 0.1079, 0.4375], ["H", "4e", 0.4329, 0.0679, 0.1217], ["H", "4e", 0.4929, 0.7364, 0.1956], ["O", "4e", 0.007, 0.1689, 0.1242]]}}, "notes_on_the_results": {"notes": ["Its volume ends 9% smaller than in the measured structure from which it began. The calculation leaves out thermal and zero-point expansion.", "The strongest bonds, judged by their lengths, form separate C₂H₄O groups, and the shortest contact between those is H–H at 2.22 Å. Between atoms other than H it is O–O at 3.15 Å.", "Another structure of this formula, a measured one (COD 7225252) in space group P-1, made of separate C₄H₈O₂ molecules, lies 232 meV per atom below the crystal. That structure has a formation energy of −0.418 eV per atom and 8.3 Å³ per atom, and is listed with 56 atoms in its primitive cell. On its own mesh of k-points, that structure's gap is 5.7 eV in r²SCAN+rVV10.", "No moments survive from a start with parallel spins.", "The band gap is indirect, from a point near k = (0.36, 0, −0.37) to the zone-boundary point k = (0.5, 0, 0). The least direct gap lies at a point near k = (0.5, 0.04, 0). Here k is in the reciprocal axes of the conventional cell."]}, "run_times": {"relaxation_and_ground_state": ["r²SCAN+rVV10 single point (28 atoms, 40 k-points, spin-polarised): 8 s on 4 vCPUs (AMD EPYC 9R45).", "r²SCAN+rVV10 relaxation (28 atoms, 40 k-points, 15 steps): 11 s on 16 vCPUs (AMD EPYC).", "r²SCAN+rVV10 relaxation (28 atoms, 180 k-points, 2 steps): 3 s on one H100 GPU.", "r²SCAN+rVV10 single point with band energies (28 atoms, 40 k-points, bands at 102 k-points): 8 s on 16 vCPUs (AMD EPYC).", "r²SCAN+rVV10 single point with band energies, 2 runs (28 atoms, 40 k-points): 7 s (bands at 26 k-points) and 9 s (bands at 20 k-points) on 4 vCPUs.", "Together these used 6.7 vCPU-minutes and 3 s of an H100."]}}